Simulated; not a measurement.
{"formula": "Er", "space_group": "P6_3/mmc", "property": "magnetic ground state among collinear orders", "method": {"name": "r²SCAN", "program": "our DFT code", "known_error": "On metals with no moment on V to Ni or in an f shell in our tests, it told rightly whether a magnet has a net moment or is an antiferromagnet in 4 of 7, gave moments to 7 of 18 that have no magnetic order, and made weak magnets' moments several times too large. Its competing phases and elements may have used one too. Put on one zero, their energies agreed within 0.13 meV per atom in nine of ten, but about one magnetic run in fifty ended in another state."}, "notes": ["The moments are spins alone, and a site's is that within a sphere whose radius is about 0.4 of its atom's shortest bond.", "Er is calculated as trivalent, with its 4f electrons held in the core, so their moment and levels are left out. Its PAW file is pslibrary's, regenerated with an added f projector that was set by agreement with VASP.", "r²SCAN can give a metal moments that are too large, or that the real one lacks, and can choose the wrong order."], "caution": "Some of these results are doubtful; see the notes after them.", "values": {"magnetic_order_without_4f_moments": "ferromagnetic", "kind_of_order_is_decided_in_this_method": true, "net_moment_without_4f_moments_μB_per_formula_unit": 0.59, "magnetisation_without_4f_moments_T": 0.22, "site_moments_without_4f_moments_μB": {"Er": 0.34}, "spin_polarisation_at_fermi_level_percent_without_4f_moments": -3, "list_of_orders": [{"order": "parallel spins", "energy_meV_per_magnetic_atom": 0}, {"order": "spins opposed in half of the Er–Er pairs at 3.51 Å (0.2 μB on Er)", "energy_meV_per_magnetic_atom": 7.6}, {"order": "no moments", "energy_meV_per_magnetic_atom": 28}]}, "structure": {"cell": {"a": 3.553, "c": 5.693}, "sites": [["Er", "2c", "1/3", "2/3", 0.25]], "relaxed_in": "r²SCAN", "starting_structure": "a measured one from the Crystallography Open Database"}, "measured": ["The measured magnetic order is ferromagnetic, conical, k = (0, 0, 5/21), by neutron diffraction, on a single crystal, at low temperature (quoted by Witt et al., Scientific Reports, 2016). The calculation holds the 4f electrons of Er in the core, and so leaves out their moments.", "A real order can be non-collinear, or repeat over a longer distance than any of the few arrangements that are calculated."], "ground_state": {"method": "r²SCAN", "program": "our DFT code", "energy_above_hull_meV_per_atom": 0}, "notes_on_the_results": {"notes": ["By their coarse meshes of k-points, the list's energies can be several meV off.", "Its only moments lie outside the 4f shells of Er. The real crystal's order would be set by the 4f moments, which are left out.", "The polarisation is averaged over about 0.1 eV, and is negative since it favours the minority spin.", "This is the lowest state found from seven collinear starts. The list's distances and energies, per Er, are from rougher runs with fewer k-points, on the structure relaxed from parallel spins. With the two compared states relaxed and with the full k-points, the best other state lies 6.2 meV per Er higher."]}}